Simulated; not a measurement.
{"formula": "CaW2O2(PO4)2", "space_group": "Fddd", "property": "electric field gradients and quadrupole couplings", "method": {"name": "r²SCAN+U (U = 3 eV on W)", "program": "dft", "known_error": "In our tests on 74 crystals, none a known magnet or with a U, 83 quadrupole couplings lay typically 10% from the measured ones, but small ones can be far off, and in four salts with nearly degenerate d orbitals Fe's Mössbauer splittings were mostly 1.6 to 3 times too large."}, "notes": ["The gradients are for atoms at rest. Vzz is the tensor's principal value of largest size. A coupling is the size of eQVzz/h, for the isotope's tabulated quadrupole moment Q (Stone, IAEA, INDC(NDS)-0833, 2021). A site's number counts its element's sites in the structure's order.", "Spin–orbit coupling is left out, which can move the gradients at and beside W. In our tests it moved some heavy elements' by next to nothing, and Bi's in Bi₂Se₃ by over half.", "We haven't compared a gradient at W with measurement, so the known error doesn't cover it.", "The gradients are those of the magnetic state, whose order, uneven filling of the orbitals or slight distortion can give a site a gradient or an asymmetry that the structure's symmetry forbids. Where it makes a site's atoms differ, the largest is given. An NQR line leaves out the hyperfine field of that order, which would split it.", "The remaining notes are on the crystal's structure and ground state.", "The gap in r²SCAN+U may be too narrow, but a U on Mo or W can also open a gap in a crystal that is really a metal.", "The magnetic orders were compared without spin–orbit coupling, which is strong on W, and can change which is lowest.", "r²SCAN+U can choose the wrong magnetic order, or give one to a crystal that really has none."], "caution": "Some of these results are doubtful; see the notes after them.", "values": {"sites": {"Ca": {"Vzz_1e21_V_per_m2": -1.05, "asymmetry": 0.91, "isotope": "43Ca", "quadrupole_coupling_size_MHz": 1.04, "highest_NQR_line_MHz": 0.203}, "W": {"Vzz_1e21_V_per_m2": -66.1, "asymmetry": 0.27}, "P": {"Vzz_1e21_V_per_m2": 1.14, "asymmetry": 0.36}, "O1": {"Vzz_1e21_V_per_m2": 0.72, "asymmetry": 0.12, "Vzz_axis": "at 36° to its shortest bond (to W)", "isotope": "17O", "quadrupole_coupling_size_MHz": 0.447, "highest_NQR_line_MHz": 0.134}, "O2": {"Vzz_1e21_V_per_m2": 9.59, "asymmetry": 0.33, "Vzz_axis": "towards a neighbouring P", "isotope": "17O", "quadrupole_coupling_size_MHz": 5.94, "highest_NQR_line_MHz": 1.75}, "O3": {"Vzz_1e21_V_per_m2": 9.14, "asymmetry": 0.71, "Vzz_axis": "towards a neighbouring P", "isotope": "17O", "quadrupole_coupling_size_MHz": 5.66, "highest_NQR_line_MHz": 1.57}}}, "structure": {"origin_choice": 2, "cell": {"a": 7.49, "b": 12.146, "c": 15.817}, "sites": [["Ca", "8a", 0.125, 0.125, 0.125], ["W", "16d", 0.5, 0.5, 0.5], ["P", "16g", 0.125, 0.125, 0.3289], ["O", "16g", 0.125, 0.125, 0.5403], ["O", "32h", 0.0358, 0.3617, 0.5197], ["O", "32h", 0.1012, 0.0222, 0.8643]], "relaxed_in": "r²SCAN+U (U = 3 eV on W)", "starting_structure": "a calculated one from the Alexandria database"}, "ground_state": {"method": "r²SCAN+U", "program": "dft", "energy_above_hull_meV_per_atom": 34, "magnetic_order": "antiferromagnetic"}, "notes_on_the_results": {"notes": ["By Löwdin's projections, O1's p orbital along the axis of Vzz holds 1.62 electrons, and the two across it 1.65 each on average; O2's p orbital along the axis of Vzz holds 1.54 electrons, and the two across it 1.78 each on average; O3's p orbital along the axis of Vzz holds 1.55 electrons, and the two across it 1.77 each on average. These counts move charge from anions to cations, so they compare only between sites with like neighbours, and to about 0.03 electron. In our tests such counts followed large changes of a gradient, but not always those of about 10%.", "Where the asymmetry is near 1, Vzz's sign and axis say little.", "The remaining notes are on the crystal's structure and ground state.", "The lowest calculated mixture of competing phases rests on the fitted energy of W, with which that metal's compounds are usually off by 0.1 eV for each of its atoms, and seldom by over 0.3. Alloys and other metal-rich compounds of W are left out in r²SCAN+U, and one of them might lower the mixture.", "The electrons with a U may settle in several states, and this is the lowest that a search found in this cell."]}, "run_times": {"this_property": ["r²SCAN+U single point with electric field gradients (30 atoms, 108 k-points, spin-polarised): 49 s on 16 vCPUs (AMD EPYC).", "r²SCAN+U single point (30 atoms, 108 k-points, spin-polarised): 53 s on 16 vCPUs (AMD EPYC).", "Together these used 27 vCPU-minutes."]}}